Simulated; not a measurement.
{"formula": "SiC", "crystal": "4H-SiC", "space_group": "P6_3mc", "property": "how much a point defect lowers the lattice thermal conductivity", "of": {"defect": "Co between the atoms", "charge": 1, "unpaired_electrons": 2, "masses_amu": {"Co": 58.9}, "1e20_per_cm3_as_percent_of_the_atoms": 0.1}, "series": ["Defects between the atoms in 4H-SiC, at a charge of +1, as scatterers of heat", "Co between the atoms in 4H-SiC, at each charge, as a scatterer of heat", "Co between the atoms in different crystals, at a charge of +1, as a scatterer of heat"], "method": {"programs": "VASP 6.6.1 for the forces, phono3py 4.13 for three-phonon scattering and the Boltzmann equation, FourPhonon 1.3 for four-phonon scattering, and our own scripts for the sum over the three lowest branches, isotope scattering (by Tamura's formula), relaxations, force constants and T-matrix", "steps": ["The defect's spin and starting structure were taken from a separate search of ours in VASP, among several structures. By that search's energies in r²SCAN, set against HSE06's band edges, this is its stable charge for Fermi levels from 0.33 to 1.68 eV above the valence-band top, in a gap of 3.14 eV.", "It was relaxed in r²SCAN in supercells of 72 and 256 sites, and from r²SCAN's structure in HSE06 and in PBEsol in 72, each at that method's own lattice constants, in a uniform background charge, with its spin held. Since one k-point can distort a defect in the small supercell, r²SCAN relaxed it there with 3 symmetric ones, and the force that one alone then leaves was taken out of the other two methods' relaxations. Its distances and stretching constants are given for the large supercell in r²SCAN, and for the small one in the other two. ", "In each of those, force constants were calculated for the guest and its first neighbours, and for any far-moved or spin-bearing atoms and their neighbours, by moves of ±0.02 Å, with symmetry used for equivalent atoms. HSE06 and PBEsol take the change from the small supercell to the large one from r²SCAN. Further out, to about 8 Å, the change in the force constants comes from the defect's strain and the pure crystal's third-order constants.", "Each phonon's rate of scattering is the T-matrix's, which holds to all orders for one defect in an endless crystal (after Mingo and others, 2010). It's averaged over the defect's orientations, multiplied by the concentration, and added to the phonon's other rates. A rate that is given for a frequency is a weighted mean over the phonons within about 12% of it, each scaled to it as the fourth power (or within about 20% and as the square, for the pure crystal's). So near a sharp resonance it can be far from the rate at that very frequency. Mass and bonds interfere, so their separate parts don't add up to the whole. A resonance here is a frequency at which one scattering channel's phase shift rises through an odd multiple of π/2, where that channel scatters as strongly as it can. It may be sharp or very broad, and is counted only if the shift goes on by at least 0.1π before it falls back. The shifts are found with the crystal's spectrum smoothed over about 0.2% of its highest frequency, so a resonance that needs a sharper feature of that spectrum, such as a flat band's edge, isn't counted. In 200 tests on coarser grids of frequencies and wavevectors, 96% gave the same result within 3%. In the others the lowest resonance moved by up to 60%, or was found on only one grid.", "The pure crystal was relaxed in each method, at 0 K and with no thermal expansion. HSE06's was relaxed in r²SCAN with the hybrid's change in the forces and stress added, as found in a supercell of 72 atoms.", "Its harmonic force constants come from moving each atom by ±0.02 Å, in r²SCAN in a supercell of 256 atoms. HSE06's and PBEsol's are those, plus the method's own difference from r²SCAN in 72 atoms. Each supercell has one k-point, away from Γ, and a cutoff of 420 eV. The dipoles' long-range part has VASP's Born charges in PBEsol, and the electronic permittivity in r²SCAN from our DFT code. It's multiplied by 1.02 in HSE06 and 0.92 in PBEsol, as fitted to their distant force constants.", "Its third- and fourth-order constants were fitted to the forces in small, randomly shaken supercells, in r²SCAN and in PBEsol. HSE06 has no fit of its own. It takes r²SCAN's, with the third order multiplied by 1.03, the ratio of the two methods' cubic forces in one shaken supercell.", "The conductivity is the lattice's alone, with three-phonon, four-phonon and natural isotope scattering, and is a mean over directions unless one is named. Relaxation times were summed over a mesh of 3,703 wavevectors, except in the three lowest branches, which our own script summed over 6,000 distinct ones that crowd towards Γ. There the three- and four-phonon rates are interpolated, with the three-phonon ones near Γ calculated on meshes two and four times as fine. For longer waves than were calculated, both are taken to fall as the square of the frequency. What the full solution of the Boltzmann equation adds to the relaxation times' result was taken from a mesh of 1,125 wavevectors, and the tunnelling between branches was added."], "known_error": "This method missed our pass mark against measurements at 300 K. For 11 impurities that give few free carriers, r²SCAN's added thermal resistivity is typically off by a factor of 1.6, either way, where the mark was 1.5. The worst three are off by 2.5 to 3, and the conductivity itself typically by 22%. Of 21 pairs of their samples that differ clearly, 15 are in the right order. A twelfth impurity gave no result. No interstitial is in that check. It's much worse for dopants that give free carriers. For five in Si, 3C-SiC and GaN, the measured added resistivity is typically four times r²SCAN's, and can be far more, probably because the carriers' own scattering is left out. So these values aren't those of a crystal with that many free carriers. The change in the force constants is cut off beyond the nearest atoms, in every method alike. Against r²SCAN's own forces for a frozen sound wave, on ten dopants, that put the bonds' part of the scattering off by about 10% in the middle of the acoustic band, and by a typical factor of 1.5 (2.7 at worst) at the lowest frequencies tested, either way. Against published calculations of 12 defects, r²SCAN's added resistivity is within 40% for nine. For three shallow dopants it's about two to four times smaller than theirs, which we haven't explained."}, "results": {"r²SCAN": {"mean_conductivity_at_300_K_without_free_carriers_W_per_m_K": {"pure": 412, "1e17 per cm³": 410, "1e18 per cm³": 397, "1e19 per cm³": 328, "1e20 per cm³": 181, "1e21 per cm³": 66.1}, "defects_per_cm3_that_lower_it_by": {"a tenth": 3.5e+18, "half": 6.8e+19}, "with_1e20_defects_per_cm3": {"fall_at_300_K_percent": 56, "added_thermal_resistivity_at_300_K_m_K_per_kW": 3.1, "conductivity_at_300_K_with_part_of_the_scattering_W_per_m_K": {"the change of the bonds alone, as if the guest had no mass": 320}, "other_conductivities_W_per_m_K": {"across c, at 300 K": {"pure": 438, "with_defects": 186}, "along c, at 300 K": {"pure": 360, "with_defects": 171}, "at 200 K": {"pure": 898, "with_defects": 299}, "at 400 K": {"pure": 260, "with_defects": 133}, "at 600 K": {"pure": 150, "with_defects": 91.4}, "with boundaries that limit free paths to 20 nm, at 300 K": {"pure": 32.1, "with_defects": 24.6}, "with boundaries that limit free paths to 100 nm, at 300 K": {"pure": 93.8, "with_defects": 52.1}, "with boundaries that limit free paths to 1000 nm, at 300 K": {"pure": 233, "with_defects": 92.2}}, "below_which_half_of_the_heat_is_carried_by_relaxation_times_at_300_K": {"frequency_THz": {"pure": 5.1}, "free_path_nm": {"pure": 700}}, "mean_scattering_rates_of_phonons_at_300_K_per_ns": {"2 THz": {"by_the_defects": 0.41, "by_their_bonds_alone": 0.022, "in_the_pure_crystal": 1.9}, "3 THz": {"by_the_defects": 3.0, "by_their_bonds_alone": 0.12, "in_the_pure_crystal": 6.6}, "4 THz": {"by_the_defects": 22, "by_their_bonds_alone": 0.42, "in_the_pure_crystal": 6.6}, "6 THz": {"by_the_defects": 210, "by_their_bonds_alone": 3.2, "in_the_pure_crystal": 22}, "8 THz": {"by_the_defects": 80, "by_their_bonds_alone": 35, "in_the_pure_crystal": 30}, "12 THz": {"by_the_defects": 110, "by_their_bonds_alone": 84, "in_the_pure_crystal": 100}}}, "lowest_resonance": {"frequency_THz": 4.9}, "the_guest's_neighbours": [{"to": "3 C", "distance_Å": 2.11, "stretching_constant_eV_per_Å2": 6.6}, {"to": "3 Si", "distance_Å": 2.13, "stretching_constant_eV_per_Å2": 11.6}, {"to": "3 C", "distance_Å": 2.3, "stretching_constant_eV_per_Å2": 1.6}], "principal_stiffnesses_against_moving_that_atom_alone_eV_per_Å2": {"Co": [9.9, 19.8, 19.8]}}, "HSE06": {"mean_conductivity_at_300_K_without_free_carriers_W_per_m_K": {"pure": 454, "1e17 per cm³": 452, "1e18 per cm³": 438, "1e19 per cm³": 359, "1e20 per cm³": 194, "1e21 per cm³": 70.2}, "defects_per_cm3_that_lower_it_by": {"a tenth": 3.5e+18, "half": 6.4e+19}, "with_1e20_defects_per_cm3": {"fall_at_300_K_percent": 57, "added_thermal_resistivity_at_300_K_m_K_per_kW": 2.9, "conductivity_at_300_K_with_part_of_the_scattering_W_per_m_K": {"the change of the bonds alone, as if the guest had no mass": 358}, "other_conductivities_W_per_m_K": {"across c, at 300 K": {"pure": 482, "with_defects": 199}, "along c, at 300 K": {"pure": 396, "with_defects": 184}, "at 200 K": {"pure": 973, "with_defects": 317}, "at 400 K": {"pure": 287, "with_defects": 144}, "at 600 K": {"pure": 165, "with_defects": 98.8}, "with boundaries that limit free paths to 20 nm, at 300 K": {"pure": 33.0, "with_defects": 25.2}, "with boundaries that limit free paths to 100 nm, at 300 K": {"pure": 98.2, "with_defects": 53.9}, "with boundaries that limit free paths to 1000 nm, at 300 K": {"pure": 251, "with_defects": 97.2}}, "below_which_half_of_the_heat_is_carried_by_relaxation_times_at_300_K": {"frequency_THz": {"pure": 5.1}, "free_path_nm": {"pure": 820}}, "mean_scattering_rates_of_phonons_at_300_K_per_ns": {"2 THz": {"by_the_defects": 0.39, "by_their_bonds_alone": 0.017, "in_the_pure_crystal": 1.8}, "3 THz": {"by_the_defects": 2.6, "by_their_bonds_alone": 0.095, "in_the_pure_crystal": 6.0}, "4 THz": {"by_the_defects": 15, "by_their_bonds_alone": 0.33, "in_the_pure_crystal": 5.9}, "6 THz": {"by_the_defects": 190, "by_their_bonds_alone": 2.5, "in_the_pure_crystal": 20}, "8 THz": {"by_the_defects": 88, "by_their_bonds_alone": 30, "in_the_pure_crystal": 30}, "12 THz": {"by_the_defects": 110, "by_their_bonds_alone": 79, "in_the_pure_crystal": 91}}}, "lowest_resonance": {"frequency_THz": 5.3}, "the_guest's_neighbours": [{"to": "3 C", "distance_Å": 2.11, "stretching_constant_eV_per_Å2": 7.0}, {"to": "3 Si", "distance_Å": 2.11, "stretching_constant_eV_per_Å2": 11.8}, {"to": "3 C", "distance_Å": 2.29, "stretching_constant_eV_per_Å2": 1.9}], "principal_stiffnesses_against_moving_that_atom_alone_eV_per_Å2": {"Co": [11.3, 20.7, 20.7]}}, "PBEsol": {"mean_conductivity_at_300_K_without_free_carriers_W_per_m_K": {"pure": 415, "1e17 per cm³": 412, "1e18 per cm³": 395, "1e19 per cm³": 317, "1e20 per cm³": 171, "1e21 per cm³": 62.5}, "defects_per_cm3_that_lower_it_by": {"a tenth": 2.6e+18, "half": 5.7e+19}, "with_1e20_defects_per_cm3": {"fall_at_300_K_percent": 59, "added_thermal_resistivity_at_300_K_m_K_per_kW": 3.4, "conductivity_at_300_K_with_part_of_the_scattering_W_per_m_K": {"the change of the bonds alone, as if the guest had no mass": 314}, "other_conductivities_W_per_m_K": {"across c, at 300 K": {"pure": 440, "with_defects": 176}, "along c, at 300 K": {"pure": 363, "with_defects": 162}, "at 200 K": {"pure": 888, "with_defects": 277}, "at 400 K": {"pure": 262, "with_defects": 127}, "at 600 K": {"pure": 151, "with_defects": 87.6}, "with boundaries that limit free paths to 20 nm, at 300 K": {"pure": 31.6, "with_defects": 24.2}, "with boundaries that limit free paths to 100 nm, at 300 K": {"pure": 92.0, "with_defects": 51.1}, "with boundaries that limit free paths to 1000 nm, at 300 K": {"pure": 230, "with_defects": 88.8}}, "below_which_half_of_the_heat_is_carried_by_relaxation_times_at_300_K": {"frequency_THz": {"pure": 4.9}, "free_path_nm": {"pure": 850}}, "mean_scattering_rates_of_phonons_at_300_K_per_ns": {"2 THz": {"by_the_defects": 0.51, "by_their_bonds_alone": 0.031, "in_the_pure_crystal": 2.2}, "3 THz": {"by_the_defects": 4.2, "by_their_bonds_alone": 0.17, "in_the_pure_crystal": 6.0}, "4 THz": {"by_the_defects": 100, "by_their_bonds_alone": 0.59, "in_the_pure_crystal": 5.8}, "6 THz": {"by_the_defects": 200, "by_their_bonds_alone": 5.7, "in_the_pure_crystal": 23}, "8 THz": {"by_the_defects": 86, "by_their_bonds_alone": 57, "in_the_pure_crystal": 35}, "12 THz": {"by_the_defects": 110, "by_their_bonds_alone": 78, "in_the_pure_crystal": 100}}}, "lowest_resonance": {"frequency_THz": 4.3}, "the_guest's_neighbours": [{"to": "3 C", "distance_Å": 2.09, "stretching_constant_eV_per_Å2": 6.5}, {"to": "3 Si", "distance_Å": 2.13, "stretching_constant_eV_per_Å2": 11.2}, {"to": "3 C", "distance_Å": 2.32, "stretching_constant_eV_per_Å2": 0.8}, {"to": "3 Si", "distance_Å": 2.49, "stretching_constant_eV_per_Å2": 2.4}], "principal_stiffnesses_against_moving_that_atom_alone_eV_per_Å2": {"Co": [8.3, 18.3, 18.3]}}}, "agreement": "At 300 K, 1e20 of these defects per cm³ lower the mean conductivity by 56% in r²SCAN, 57% in HSE06 and 59% in PBEsol. So the methods agree closely on the added resistivity, whose largest value is 1.16 times the smallest. The lowest resonance is at 4.9 THz in r²SCAN, 5.3 THz in HSE06 and 4.3 THz in PBEsol.", "structure": {"host": {"cell_in_Å": {"r²SCAN": {"a": 3.076, "c": 10.071}, "HSE06": {"a": 3.069, "c": 10.048}, "PBEsol": {"a": 3.079, "c": 10.08}}, "sites_in_r²SCAN": [["Si", "2a", 0.0, 0.0, 0.0], ["Si", "2b", 0.3333, 0.6667, 0.25], ["C", "2a", 0.0, 0.0, 0.1874], ["C", "2b", 0.3333, 0.6667, 0.4381]], "starting_structure": "a calculated one from the Alexandria database"}, "the_guest's_place_in_r²SCAN_as_fractions_of_the_cell": [0.667, 0.333, 0.332], "nearby_atoms_in_r²SCAN_in_Å_from_the_guest_with_x_along_a_and_y_in_the_plane_of_a_and_b": [["Co", 0.0, 0.0, 0.0], ["C", -1.57, 0.91, 1.09], ["C", 0.0, -1.81, 1.09], ["C", 1.57, 0.91, 1.09], ["Si", 0.0, -1.93, -0.89], ["Si", -1.67, 0.97, -0.89], ["Si", 1.67, 0.97, -0.89], ["C", -1.55, -0.89, -1.45], ["C", 1.55, -0.89, -1.45], ["C", 0.0, 1.79, -1.45], ["Si", -1.58, -0.91, 1.73], ["Si", 1.58, -0.91, 1.73], ["Si", 0.0, 1.82, 1.73]]}, "notes": {"on all the methods": ["These values are for this defect alone, spread at random, with no clusters or precipitates. The higher concentrations may be far more than the crystal can dissolve.", "A charged defect comes with free carriers or with other defects that balance its charge, and their own scattering is left out, as is any heat that carriers conduct. For a shallow dopant, the free carriers can scatter more than the dopant does.", "The charge's pull on the ions is included only within the supercell. In 16 tests in r²SCAN, carrying it on to 11 Å by Coulomb's law typically raised the added resistivity by about 10% (from −4 to +21%), so it's probably a little low here, unless other charges screen that pull. The rates at the lowest frequencies typically rose by half, and at most nearly threefold, while some others fell. In 56 more tests it moved the lowest resonance by over 10% in about a tenth, and at most by a factor of two.", "Scattering by the defect's spin, or by its hopping between equivalent distortions, is left out.", "Spin–orbit coupling is left out.", "In r²SCAN, the added resistivity at 1e20 per cm³ changes by 3% without the finest mesh of wavevectors, by relaxation times.", "The pure crystal's own force constants and scattering rates were calculated once beforehand, in 392 core-hours, which the runs below leave out.", "VASP prints its BRMIX warning once in a charged cell's first, rough run, since that starts from neutral atoms' density. That one is harmless."]}, "run_times": ["r²SCAN relaxation in VASP, 2 runs (73 to 257 atoms): 652 to 11,897 s each on 32 vCPUs (AMD EPYC, Intel Xeon).", "r²SCAN relaxation in VASP (73 atoms): 168 s on 16 vCPUs (AMD EPYC).", "r²SCAN force constants in VASP (73 atoms): 1,753 s on 16 vCPUs (Intel Xeon).", "the change in the force constants, and the supercell's stability, 4 runs: 1 to 2 s each on 4 vCPUs (AMD EPYC, Intel Xeon).", "r²SCAN force constants in VASP, 5 runs (257 atoms): 3,234 to 10,090 s each on 32 vCPUs (AMD EPYC, Intel Xeon).", "the T-matrix, and the Boltzmann equation in phono3py, 3 runs: 295 to 417 s each on 16 vCPUs (AMD EPYC).", "the scattering's phase shifts, for any resonances, 3 runs: 57 to 80 s each on 16 vCPUs (AMD EPYC, Intel Xeon).", "HSE06 relaxation in VASP (73 atoms): 658 s on 16 vCPUs (Intel Xeon).", "HSE06 single point, with the orbitals' phases, in VASP (73 atoms): 274 s on 16 vCPUs (Intel Xeon).", "HSE06 force constants in VASP, 3 runs (73 atoms): 942 to 2,546 s each on 16 vCPUs (AMD EPYC, Intel Xeon).", "PBEsol relaxation in VASP (73 atoms): 222 s on 16 vCPUs (AMD EPYC).", "PBEsol force constants in VASP (73 atoms): 1,794 s on 16 vCPUs (AMD EPYC)."]}